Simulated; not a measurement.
{"formula": "Sr2YAlTe5", "space_group": "Cmc2_1", "property": "point defect", "of": {"defect": "interstitial H"}, "method": {"name": "HSE06 supercell at one k-point, with the atoms held where r²SCAN+rVV10 left them after a search in PBEsol, and corrected for its size", "program": "VASP 6.6.1, with our DFT code for the band gap and the permittivities, and pydefect 0.10.1 for the correction", "known_error": "Hydrogen's levels were 0.09 eV from measured ones on average in eight semiconductors."}, "notes": ["Charges from +1 to −1 were calculated, in a supercell of 54 atoms whose images lie 11.9 Å apart. There, at one mean-value k-point, away from Γ, VASP relaxed eleven defect structures with PBEsol, and then, with r²SCAN+rVV10, the best at each charge that the defect held. A relaxation stops, often at its first step in the second functional, once it is predicted to gain under 4 meV more in the first or 8 meV in the second, and that gain is counted. One that runs out of steps may have up to 50 meV left. The size correction (after Kumagai and Oba) uses a static permittivity of 13.4 to 14.5 by axis.", "Only its likeliest places were calculated, so a lower one may have been missed. Only the nearest neighbours are listed, so longer bonds may be left out.", "The remaining notes are on the crystal's structure and ground state.", "The gap in r²SCAN+rVV10 is typically 20 to 30% too narrow, by our tests.", "With spin–orbit coupling a gap in r²SCAN+rVV10 is usually too narrow, so it needn't be nearer the real one than the gap without."], "structure": {"cell": {"a": 4.361, "b": 19.802, "c": 13.788}, "sites": [["Sr", "4a", 0, 0.1196, 0], ["Sr", "4a", 0, 0.1237, 0.3566], ["Y", "4a", 0, 0.2044, 0.6563], ["Al", "4a", 0, 0.4393, 0.255], ["Te", "4a", 0, 0.0429, 0.6451], ["Te", "4a", 0, 0.2945, 0.0046], ["Te", "4a", 0, 0.3124, 0.3172], ["Te", "4a", 0, 0.3554, 0.6767], ["Te", "4a", 0, 0.5014, 0.4177]], "relaxed_in": "r²SCAN+rVV10", "starting_structure": "a calculated one from the Alexandria database"}, "values": {"host_band_gap_eV": 1.76, "stable_charges": [1, -1], "transition_levels": [{"charges": "+1/-1", "above_valence_band_eV": 0.82, "below_conduction_band_eV": 0.94}]}, "ground_state": {"method": "r²SCAN+rVV10", "program": "our DFT code", "energy_above_hull_meV_per_atom": 9, "magnetic_order": "none"}, "notes_on_the_results": {"notes": ["VASP then ran HSE06 on four of the defect's structures and on the perfect cell, with the atoms held. Those are the states that were stable in r²SCAN or might become so, and the hybrid hasn't tested any other charge. The valence-band top is the perfect cell's highest level, moved by r²SCAN's step from its k-point to the true top, and the gap of 1.8 eV is HSE06's by our DFT code. These values leave out spin–orbit coupling, which narrows the ground state's gap by 0.24 eV.", "As the Fermi level rises through the gap, the defect's charge goes from +1 to −1. (+1/−1) lies 0.82 eV above the valence-band top and 0.94 eV below the conduction-band bottom. It takes more than one electron at once (negative U), and there the charge 0 lies 0.55 eV higher.", "Counting from the valence-band top, the study from r²SCAN+rVV10's energies, in the same gap, has (+1/−1) at 0.79 eV.", "At a charge of +1, it has 1 Te at 1.72 Å. At a charge of −1, it has 1 Al at 1.77 Å and 2 Y at 2.29 Å."]}, "run_times": {"this_property": ["Our DFT code, r²SCAN single point, 2 runs (18 atoms): 27 s (20 k-points) and 69 s (80 k-points) on 4 vCPUs (AMD EPYC).", "Our DFT code, r²SCAN single point with band energies (18 atoms, 20 k-points, bands at 54 k-points): 29 s on 16 vCPUs (AMD EPYC).", "Our DFT code, r²SCAN single point with band energies, 3 runs (18 atoms): from 31 s (20 k-points, bands at 10 k-points) to 64 s (60 k-points, bands at 4 k-points) on 4 vCPUs, summing to 2.1 min.", "Our DFT code, HSE06 single point (18 atoms, 24 k-points): 4.6 min on 32 vCPUs (Intel Xeon).", "Our DFT code, r²SCAN DFPT Γ-point phonons, permittivity and Born charges with their ground state (18 atoms, 24 k-points, 162-point k-mesh for the density and further k-points of its own for the field's response): 4.7 min on 16 vCPUs (Intel Xeon).", "pydefect, finite-size charge corrections, 22 runs: 2 to 4 s each on 4 vCPUs, summing to 57 s.", "Its runs, timed or not, include those on the perfect crystal, and the semilocal search for the defect's structures."]}}